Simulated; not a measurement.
{"material": "amorphous Ge₁₇Se₈₃", "family": "selector and phase-change alloys", "design": {"base": "Se", "second": "Ge", "second_percent": 17, "third": null, "third_percent": 0, "fourth": null, "fourth_percent": 0}, "nominal_atomic_percent": {"Ge": 17.0, "Se": 83.0}, "method": "A learned potential (a NEP) cooled 6 melts of about 100 atoms (starting temperature 1200 K) at 0.7 K/ps, under 0.3 GPa, and another, PET-MAD, annealed them. r²SCAN+rVV10 then relaxed each glass's atoms and volume at 0 K. The melts were cooled under a load, which was chosen to bring six trial glasses near their measured densities. So fast a quench leaves more disorder than a real glass has, and the composition may really crystallise or unmix. VASP then calculated the cells in r²SCAN+rVV10 at one k-point, without spin. A cell counts as relaxed if no force is over 0.15 eV/Å. A learned potential proposes how the ions follow a strain or a field, and directions in which it slides are pinned. That can leave one cell's modulus a fifth too high. The moduli are Voigt's averages, an upper bound. Neighbours are counted within 0.4 Å of the sum of their covalent radii but not across four-membered rings, and their means are over the atoms. The mean bond length averages each kind of bond's median. The formation energy is from the elements' crystals and molecules, whose runs had their own cutoff and k-meshes, with no correction. The electrons' responses are plain r²SCAN's. The spectrum is of independent electrons on a finer mesh, with the empty bands raised by HSE06's shift. Tauc's line is fitted where α is 100,000 to 400,000 per cm. The index is at 1550 nm, from that spectrum alone. The index leaves out the defects' absorption, below the Tauc gap or under 0.25 eV in r²SCAN. A nearly gapless cell's index can be a fifth from the others'.", "check_against_measurements": {"summary": "Against measurements on chalcogenide films and glasses, this method's mean error, and its root-mean-square error in a change, were: density 3% low and 4% (32 cases, and 1 with no value); Young's modulus 14% low and 20% (32 cases); index 7% high and 11% (18 cases); dielectric constant κ 4% high and 24% (8 cases, and 2 with no value); Tauc gap 22% low and 29% (27 cases). Over amorphous materials of all sorts, they were 1% high and 2% for 50 bond lengths, and 1% high and 13% for 53 coordination numbers. Between like materials the Tauc gap did no better than predicting no change. There were too few cases to judge dielectric constant κ. No formation energy or thermal conductivity was compared.", "properties": {"density": {"bar": "met", "least_change_taken_as_resolved": "10%"}, "Young's modulus": {"bar": "missed, with an error in a change of 20%, against a bar of 13% and 44% for predicting no change", "least_change_taken_as_resolved": "22%"}, "refractive index": {"bar": "missed, with an error in a change of 11%, against a bar of 3.5% and 22% for predicting no change", "least_change_taken_as_resolved": "13%"}, "mean bond length": {"bar": "missed, with an error in a change of 2.7% among films, against a bar of 2% and 22% for predicting no change", "least_change_taken_as_resolved": "4%"}, "mean coordination number": {"bar": "missed, with an error in a change of 13% (15% among films), against a bar of 10% and 69% for predicting no change", "least_change_taken_as_resolved": "17%"}}, "failed": {"Tauc gap, between like materials": "an error in a change of 29%, against a bar of 9% and 24% for predicting no change"}}, "remarks": ["Tauc's line is fitted to the cells' mean r²SCAN spectrum of independent electrons, raised by that much, where α is 100,000 to 400,000 cm⁻¹."], "density_g_per_cm3": {"mean": 4.158, "standard_error": 0.018, "cells": 6}, "youngs_modulus_gpa": {"mean": 11.897, "standard_error": 0.307, "cells": 6}, "refractive_index": {"mean": 2.47, "standard_error": 0.019, "cells": 4}, "static_dielectric_constant": {"mean": 7.441, "standard_error": 0.181, "cells": 4}, "tauc_gap_ev": {"mean": 1.736, "standard_error": 0.053, "cells": 4}, "mean_coordination": {"mean": 2.343, "standard_error": 0.003, "cells": 6}, "mean_bond_length_angstrom": {"mean": 2.371, "standard_error": 0.001, "cells": 6}, "formation_energy_ev_per_atom": {"mean": -0.068, "standard_error": 0.001, "cells": 6}, "reuss_lower_bound_on_youngs_modulus_gpa": 9.848, "neighbours": {"Ge": {"Se": {"number": 4.0, "median_distance_angstrom": 2.383}}, "Se": {"Ge": {"number": 0.819, "median_distance_angstrom": 2.383}, "Se": {"number": 1.185, "median_distance_angstrom": 2.356}}}, "spectrum": {"note": "Near and below the gap it includes the defect states that so fast a quench leaves.", "photon_energy_ev": [0.7, 1.2, 1.7, 2.2, 2.7, 3.2, 3.7, 4.2, 4.7], "epsilon_2": [0.0, 0.0, 0.001, 1.058, 3.375, 5.419, 6.48, 6.366, 5.564]}, "notes_on_the_results": {"remarks": ["HSE06's highest filled and lowest empty levels at Γ, which may be a defect's, lie 2.08, 2.02, 2.00, 1.88 eV apart in the cells. It puts the six levels on each side of the gap 0.64 eV further apart, on average, than r²SCAN does.", "The cells' own indices are 2.487, 2.485, 2.494, 2.412, and those cells' mean density is 4.152 g/cm³."]}, "run_times": ["melt and quench on a learned NEP in LAMMPS, and an anneal on PET-MAD-S 1.6, 6 runs (100 atoms): 714 to 1,225 s each on 4 vCPUs (AMD EPYC, Intel Xeon).", "r²SCAN+rVV10 relaxation in VASP, 6 runs (100 atoms): 388 to 1,290 s each on 16 vCPUs (AMD EPYC, Intel Xeon).", "r²SCAN response to a field in VASP, 4 runs (100 atoms): 1,010 to 2,191 s each on 16 vCPUs (AMD EPYC, Intel Xeon).", "r²SCAN+rVV10 force constants in VASP, 4 runs (100 atoms): 502 to 687 s each on 16 vCPUs (AMD EPYC, Intel Xeon).", "r²SCAN+rVV10 elastic constants in VASP, 6 runs (100 atoms): 728 to 1,919 s each on 16 vCPUs (AMD EPYC, Intel Xeon).", "HSE06 levels in VASP, 4 runs (100 atoms): 165 to 263 s each on 16 vCPUs (AMD EPYC, Intel Xeon).", "r²SCAN optical spectrum in VASP, 4 runs (100 atoms): 446 to 645 s each on 16 vCPUs (AMD EPYC, Intel Xeon)."]}